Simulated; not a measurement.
{"material": "amorphous SiO₂/largely crystalline HfO₂ with an oxide layer of 50% Tb and 50% Zr", "family": "dipole layers between amorphous silica and largely crystalline hafnia", "design": {"dopant": "Zr", "codopant": "Tb", "share": 50}, "added_cations_1e14_per_cm2": {"Tb": 3.63, "Zr": 3.63}, "method": "Learned potentials made this structure. NEP89 quenched the two films, and PET-MAD relaxed them, and then, with every mass set to 25 u, melted the middle of the stack at 5000 K, held it at 3200 K for 4.5 ps, cooled it to 1400 K in 9 ps and then to 100 K, and relaxed it. r²SCAN in our DFT code at 500 eV (PAW, Γ point, dipole correction) then relaxed it for up to 12 steps, towards 0.12 eV/Å. Atoms tagged 0 stayed where the potentials put them, and those tagged 2 moved as one body. The undoped stacks' and crystalline oxides' values were calculated beforehand in our DFT code, with the same PAW files. A threshold shift is the vacuum step of a blank, which is the same stack with a layer of HfO₂, less this stack's. The learned potential is poor for open 4f shells, so it melted Y in place of Tb, and only the DFT relaxation tells the two apart. There Tb is trivalent, with its 4f electrons held in the core, so their levels are left out of the gap.", "check_against_measurements": "This method missed its check: for six elements, differences between mean shifts were 0.32 V off, where 0.25 was allowed and predicting no change gives 0.44. That supports a large change's direction, and not its size. The other quantities are unchecked. No measured shift was compared for Tb. No measured shift was compared for Zr.", "limits": "There is no silicon channel, gate metal or fixed charge, and the layer was put at the interface by hand. The potentials have no explicit long-range electrostatics. PET-MAD's energies favour large dipoles more than r²SCAN's do, so it probably exaggerates differences between layers. The slab's free faces can set its gap. The melt's height is fixed by an assumed volume for each oxide, which the added thickness mostly repeats.", "note": "This is one small glass. Its step scatters from glass to glass by 0.6 to 1.2 V, depending on the layer, so only the mean of many is a prediction. A state's shares are as our DFT code divides it among the atoms, and another division would give other shares.", "caution": "Some of these results are doubtful; see the notes after them.", "zero_of_the_shifts": "The blank only adds HfO₂ to HfO₂, which should shift nothing, yet its vacuum step lies 0.26 ± 0.05 V from that of the stack with no layer, for an unknown cause. So the zero of these shifts is unsure by about that much, and those from the blank were mostly more negative than the measured ones.", "threshold_shift_of_all_cells_V": {"mean": -0.348, "standard_error": 0.06, "cells": 125, "mean_from_the_stack_with_no_layer": -0.085}, "r2SCAN": {"vacuum_step_hafnia_less_silica_eV": 0.073, "slab_gap_eV": 3.795, "highest_filled_state_shares": {"O": 0.95, "Si": 0.0, "Hf": 0.05, "Zr": 0.0, "Tb": 0.0}, "lowest_empty_state_shares": {"O": 0.65, "Si": 0.16, "Hf": 0.01, "Zr": 0.03, "Tb": 0.15}, "threshold_shift_V": -1.691, "largest_force_left_eV_per_angstrom": 0.059, "dopants": {"Tb": {"effective_coordination_number": 4.79, "oxygen_bond_angstrom": 2.241, "share_of_its_oxygens_on_Si": 0.5, "share_of_its_oxygens_on_Hf": 0.39}, "Zr": {"effective_coordination_number": 5.24, "oxygen_bond_angstrom": 2.067, "share_of_its_oxygens_on_Si": 0.43, "share_of_its_oxygens_on_Hf": 0.48}}, "Si_O_Si_bridges": 40, "oxygens_on_one_Si": 16, "O_O_bonds": 0}, "structure_from_the_learned_potentials": {"cell_angstrom": [10.5, 10.5, 29.0], "elements": "O O O O Si O Si O O O O O Si O O Si Si Si O Si Si O O O Si O Si O O Si O O O Si O O O O O Si Si O O Si O O O O O Si Si O O O O O O Si Si O Si O O O Si Si O O Si O O Si O O Hf Hf O O O O O O O O O Hf Hf O Hf O Hf Hf Hf Hf O O Hf O Hf O O O O O O O O Hf Hf O Hf Hf Hf O O O Hf O O O O O O Hf O Hf O O O O O O Hf Hf O O O Hf O O O O Hf Hf Zr O O Tb Tb O O O Zr Tb O O O O Tb O O Zr O O Zr O", "tags": "1011000011011110101110010000111011011111000100010111010000001110010100101121121211222112121112222122121112122222112222212112111112122121111222121111111111111111111111", "positions_angstrom": [[2.384, 8.732, 12.106], [8.443, 6.073, 7.663], [5.952, 5.116, 12.1], [4.269, 8.798, 9.496], [9.724, 2.888, 8.145], [2.887, 0.908, 7.849], [4.263, 3.494, 6.817], [10.034, 6.24, 5.653], [1.082, 9.053, 9.772], [0.968, 0.498, 11.375], [4.219, 4.968, 6.15], [3.005, 6.734, 10.562], [3.34, 1.871, 9.083], [5.162, 10.06, 11.733], [9.929, 5.168, 15.669], [7.697, 0.242, 5.674], [9.252, 5.084, 14.204], [8.454, 5.959, 6.03], [9.114, 3.542, 13.787], [3.089, 7.24, 12.184], [5.115, 10.054, 10.164], [3.634, 6.554, 8.012], [2.22, 6.694, 5.847], [0.319, 2.966, 11.857], [1.938, 1.7, 6.762], [7.77, 4.581, 5.44], [6.352, 8.117, 5.934], [4.83, 7.526, 5.79], [7.677, 5.106, 9.992], [10.282, 2.458, 13.447], [9.879, 6.422, 10.225], [3.028, 2.708, 6.061], [8.917, 8.855, 8.911], [8.978, 5.603, 9.142], [8.655, 2.882, 6.957], [9.846, 1.949, 9.568], [7.208, 7.292, 11.501], [2.275, 5.985, 12.787], [5.474, 6.414, 9.761], [1.25, 8.677, 16.329], [7.491, 9.409, 8.317], [9.236, 10.458, 5.231], [0.541, 7.594, 7.748], [0.621, 1.875, 10.618], [6.641, 9.567, 5.202], [3.904, 3.24, 8.409], [10.012, 4.357, 8.779], [6.619, 9.949, 9.553], [6.643, 8.289, 7.517], [4.11, 7.184, 9.417], [6.544, 5.926, 10.857], [2.063, 2.39, 10.01], [7.672, 0.173, 7.308], [8.298, 7.097, 18.39], [0.144, 10.117, 7.515], [0.609, 8.67, 5.347], [5.844, 3.1, 6.646], [0.024, 8.908, 8.596], [0.727, 7.261, 6.148], [7.322, 1.73, 5.122], [0.77, 5.895, 16.316], [8.467, 8.913, 16.443], [10.322, 8.686, 11.984], [1.306, 0.767, 5.59], [0.179, 10.134, 5.885], [1.096, 9.38, 11.361], [0.671, 2.4, 7.563], [7.909, 5.982, 14.076], [3.73, 6.478, 6.414], [7.495, 7.1, 5.388], [4.453, 1.008, 9.815], [7.357, 3.101, 6.028], [10.32, 0.343, 18.311], [4.958, 1.79, 20.112], [7.378, 7.124, 23.45], [6.371, 3.613, 19.695], [5.923, 7.846, 15.144], [8.525, 1.874, 23.878], [3.161, 2.066, 16.359], [8.852, 3.625, 22.065], [2.488, 3.566, 18.345], [7.458, 5.345, 19.949], [3.275, 5.37, 23.875], [0.878, 3.621, 21.872], [0.839, 8.873, 23.83], [6.324, 0.097, 19.745], [3.704, 1.919, 18.413], [8.527, 8.872, 23.878], [1.06, 3.539, 19.805], [6.126, 3.626, 21.865], [6.479, 9.124, 16.63], [8.885, 1.874, 18.438], [6.538, 7.221, 19.743], [7.378, 3.624, 23.451], [3.281, 8.878, 23.874], [6.085, 8.875, 23.819], [4.717, 8.876, 22.345], [2.19, 5.347, 20.084], [9.969, 8.874, 22.356], [3.28, 1.874, 23.874], [2.261, 1.857, 20.046], [3.597, 3.624, 22.057], [10.316, 3.37, 18.182], [8.185, 8.948, 13.575], [5.001, 8.912, 20.205], [3.601, 7.125, 22.065], [7.777, 3.628, 18.128], [4.717, 1.876, 22.344], [7.381, 0.123, 23.451], [0.836, 1.876, 23.833], [9.968, 1.875, 22.357], [2.13, 3.623, 23.455], [9.099, 9.013, 18.486], [9.239, 1.501, 16.297], [8.85, 7.127, 22.06], [6.08, 5.375, 23.822], [2.13, 7.124, 23.455], [6.127, 7.123, 21.863], [0.88, 7.127, 21.871], [7.459, 1.86, 19.928], [3.6, 0.127, 22.058], [4.962, 5.473, 20.119], [5.126, 10.482, 17.973], [2.135, 0.124, 23.456], [0.365, 6.007, 17.892], [1.203, 7.157, 19.624], [7.694, 0.053, 18.152], [10.169, 1.893, 20.255], [7.586, 8.926, 20.007], [0.833, 5.378, 23.823], [2.311, 8.887, 19.961], [8.523, 5.377, 23.874], [4.714, 5.374, 22.347], [9.013, 5.196, 18.566], [6.084, 1.877, 23.818], [4.991, 3.642, 18.217], [10.16, 5.319, 20.209], [3.604, 5.201, 18.662], [10.271, 8.803, 20.203], [8.853, 0.124, 22.065], [0.879, 0.123, 21.875], [6.128, 0.123, 21.865], [1.17, 0.133, 19.819], [9.964, 5.377, 22.35], [3.668, 8.945, 18.378], [0.853, 7.314, 15.53], [2.839, 8.903, 16.437], [0.921, 5.262, 11.289], [1.028, 1.357, 16.504], [6.721, 0.004, 15.16], [1.076, 2.598, 14.414], [0.484, 9.933, 15.578], [5.8, 6.053, 13.947], [6.018, 9.27, 13.432], [2.9, 7.026, 18.344], [10.109, 5.796, 12.982], [5.58, 7.778, 17.985], [9.604, 1.023, 13.441], [3.048, 3.653, 14.978], [4.906, 4.705, 14.859], [4.536, 7.418, 12.872], [8.858, 10.482, 15.053], [2.468, 0.267, 18.19], [2.138, 5.091, 16.163], [8.897, 7.488, 12.512], [0.587, 8.475, 17.837]]}, "structure_after_r2SCAN": {"cell_angstrom": [10.5, 10.5, 29.0], "elements": "O O O O Si O Si O O O O O Si O O Si Si Si O Si Si O O O Si O Si O O Si O O O Si O O O O O Si Si O O Si O O O O O Si Si O O O O O O Si Si O Si O O O Si Si O O Si O O Si O O Hf Hf O O O O O O O O O Hf Hf O Hf O Hf Hf Hf Hf O O Hf O Hf O O O O O O O O Hf Hf O Hf Hf Hf O O O Hf O O O O O O Hf O Hf O O O O O O Hf Hf O O O Hf O O O O Hf Hf Zr O O Tb Tb O O O Zr Tb O O O O Tb O O Zr O O Zr O", "tags": "1011000011011110101110010000111011011111000100010111010000001110010100101121121211222112121112222122121112122222112222212112111112122121111222121111111111111111111111", "positions_angstrom": [[2.337, 8.72, 12.112], [8.443, 6.073, 7.663], [5.887, 5.047, 12.039], [4.242, 8.824, 9.389], [9.724, 2.888, 8.145], [2.887, 0.908, 7.849], [4.263, 3.494, 6.817], [10.034, 6.24, 5.653], [1.05, 9.043, 9.789], [0.904, 0.46, 11.388], [4.219, 4.968, 6.15], [2.958, 6.764, 10.513], [3.33, 1.873, 9.087], [5.013, 9.996, 11.674], [9.816, 4.907, 15.533], [7.697, 0.242, 5.674], [9.078, 4.943, 14.102], [8.454, 5.959, 6.03], [8.859, 3.431, 13.618], [2.987, 7.207, 12.136], [5.08, 10.051, 10.114], [3.634, 6.554, 8.012], [2.22, 6.694, 5.847], [0.213, 2.885, 11.842], [1.938, 1.7, 6.762], [7.77, 4.581, 5.44], [6.352, 8.117, 5.934], [4.83, 7.526, 5.79], [7.63, 5.079, 9.953], [10.064, 2.354, 13.395], [9.822, 6.427, 10.213], [3.028, 2.708, 6.061], [8.915, 8.857, 8.897], [8.943, 5.591, 9.14], [8.655, 2.882, 6.957], [9.819, 1.921, 9.536], [7.161, 7.251, 11.486], [2.123, 5.982, 12.713], [5.448, 6.442, 9.747], [0.841, 8.577, 16.32], [7.491, 9.409, 8.317], [9.236, 10.458, 5.231], [0.541, 7.594, 7.748], [0.576, 1.825, 10.61], [6.641, 9.567, 5.202], [3.904, 3.24, 8.409], [10.012, 4.357, 8.779], [6.608, 9.939, 9.551], [6.643, 8.289, 7.517], [4.086, 7.21, 9.406], [6.495, 5.892, 10.834], [2.029, 2.349, 10.012], [7.672, 0.173, 7.308], [7.816, 6.949, 18.3], [0.144, 10.117, 7.515], [0.609, 8.67, 5.347], [5.844, 3.1, 6.646], [0.024, 8.908, 8.596], [0.727, 7.261, 6.148], [7.322, 1.73, 5.122], [0.467, 5.78, 16.319], [8.075, 8.813, 16.386], [10.272, 8.625, 12.004], [1.306, 0.767, 5.59], [0.179, 10.134, 5.885], [1.033, 9.343, 11.386], [0.671, 2.4, 7.563], [7.777, 5.9, 14.056], [3.73, 6.478, 6.414], [7.495, 7.1, 5.388], [4.481, 1.037, 9.779], [7.357, 3.101, 6.028], [9.787, 0.189, 18.263], [4.451, 1.64, 20.078], [6.844, 6.955, 23.385], [5.838, 3.498, 19.629], [5.692, 7.683, 15.081], [7.992, 1.705, 23.812], [2.822, 1.87, 16.308], [8.318, 3.456, 22.0], [1.915, 3.3, 18.227], [6.951, 5.214, 19.889], [2.742, 5.201, 23.81], [0.344, 3.452, 21.807], [0.305, 8.704, 23.765], [5.829, -0.05, 19.704], [3.238, 1.71, 18.392], [7.993, 8.703, 23.813], [0.54, 3.342, 19.75], [5.593, 3.457, 21.8], [6.083, 9.043, 16.563], [8.36, 1.731, 18.377], [6.026, 7.085, 19.677], [6.844, 3.455, 23.386], [2.748, 8.708, 23.809], [5.552, 8.706, 23.754], [4.184, 8.707, 22.279], [1.667, 5.13, 19.989], [9.436, 8.705, 22.29], [2.747, 1.705, 23.809], [1.751, 1.669, 20.022], [3.064, 3.455, 21.992], [9.808, 3.198, 18.097], [8.056, 8.862, 13.53], [4.51, 8.74, 20.139], [3.068, 6.956, 22.0], [7.262, 3.504, 18.072], [4.183, 1.707, 22.279], [6.847, -0.046, 23.386], [0.303, 1.706, 23.767], [9.435, 1.706, 22.292], [1.597, 3.454, 23.39], [8.625, 8.855, 18.437], [8.783, 1.411, 16.233], [8.316, 6.958, 21.994], [5.547, 5.206, 23.757], [1.597, 6.955, 23.39], [5.594, 6.954, 21.798], [0.346, 6.958, 21.806], [6.93, 1.716, 19.842], [3.067, -0.042, 21.993], [4.439, 5.295, 20.001], [4.61, 10.401, 17.959], [1.602, -0.046, 23.391], [-0.089, 5.857, 17.844], [0.745, 7.012, 19.61], [7.174, -0.122, 18.074], [9.631, 1.741, 20.183], [7.1, 8.778, 19.951], [0.3, 5.209, 23.758], [1.831, 8.758, 19.934], [7.99, 5.208, 23.809], [4.181, 5.204, 22.281], [8.513, 5.056, 18.525], [5.551, 1.708, 23.753], [4.455, 3.466, 18.14], [9.645, 5.133, 20.149], [3.024, 4.991, 18.538], [9.781, 8.623, 20.139], [8.32, -0.045, 22.0], [0.346, -0.046, 21.81], [5.595, -0.046, 21.8], [0.658, -0.042, 19.762], [9.431, 5.208, 22.285], [3.194, 8.802, 18.345], [0.448, 7.2, 15.515], [2.441, 8.711, 16.41], [0.818, 5.164, 11.25], [0.59, 1.379, 16.562], [6.389, -0.129, 15.059], [0.797, 2.557, 14.423], [0.12, 9.87, 15.599], [5.645, 5.9, 13.924], [5.885, 9.092, 13.33], [2.453, 6.887, 18.383], [9.966, 5.663, 12.91], [5.143, 7.723, 17.901], [9.406, 0.913, 13.408], [2.795, 3.533, 15.061], [4.679, 4.548, 14.756], [4.447, 7.292, 12.794], [8.558, 10.374, 15.02], [1.934, 0.12, 18.108], [1.934, 5.086, 16.303], [8.84, 7.422, 12.512], [0.158, 8.349, 17.81]]}, "notes_on_the_results": {"known_limit": "Where our DFT code holds a lanthanide's 4f shell in the core, it uses pslibrary's PAW files with an added f projector. That projector was set by agreement with VASP, so a repeat in VASP isn't wholly independent. "}, "run_times": ["melt and quench of 2 cells with the learned potential PET-MAD, 64 runs (166 atoms): 2,493 to 5,575 s each on 4 vCPUs (AMD EPYC, Intel Xeon).", "r²SCAN relaxation in our DFT code, 127 runs (166 atoms): 112 to 939 s each on 16 vCPUs (AMD EPYC, Intel Xeon).", "HSE06 single point in our DFT code, 4 runs (166 atoms): 434 to 899 s each on 16 vCPUs (AMD EPYC, Intel Xeon)."]}